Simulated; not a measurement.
{"formula": "Ba2In2O5", "space_group": "P4/mmm", "property": "Seebeck coefficient against doping and temperature", "of": {"carriers": "holes"}, "method": {"name": "Boltzmann equation at a constant relaxation time, on r²SCAN's bands with spin–orbit coupling", "program": "The DFT code and BoltzTraP2 26.3.1", "known_error": "In our tests on 18 doped crystals with gaps under 1 eV in r²SCAN, it missed 76 measured coefficients by 24 μV/K in the median, and nine in ten by under 100. Our checks add no k-points between the lines that a note describes, so a value can occasionally be off by several times what they show, above all where many bands cross near an edge, as in a supercell."}, "notes": ["Each mass is that of one parabolic band with as many holes and the same conductivity or Seebeck coefficient. Those are of the holes alone, and count the undoped crystal's own among them.", "While one sign of carrier conducts, the coefficient depends on how the relaxation time changes with energy, and not on its length. The second set of values has scattering in proportion to the density of states, which in doped crystals missed measurements by more, nearly always falling short, and sometimes had the wrong sign.", "Doping only moves the Fermi level in the static crystal's bands, which is crude at 10²¹ per cm³. Phonon drag and polarons are left out, and whether the crystal can be so doped or so heated isn't calculated.", "The remaining notes are on the crystal's structure and ground state.", "The gap of an oxide of Zn, Cd, In or tetravalent Sn in r²SCAN is often half the real one."], "caution": "Some of these results are doubtful; see the notes after them.", "structure": {"cell": {"a": 4.212, "c": 8.351}, "sites": [["Ba", "1a", 0, 0, 0], ["Ba", "1b", 0, 0, 0.5], ["In", "2h", 0.5, 0.5, 0.2465], ["O", "1c", 0.5, 0.5, 0], ["O", "4i", 0, 0.5, 0.2838]], "relaxed_in": "r²SCAN", "starting_structure": "a calculated one from the Open Quantum Materials Database"}, "values": {"net_doping_per_cm3": [1e+18, 1e+19, 1e+20, 1e+21], "seebeck_coefficient_microvolt_per_K": {"300 K": [588, 390, 199, 57], "600 K": [665, 479, 284, 122], "900 K": [-31, 505, 350, 177]}, "seebeck_coefficient_with_scattering_by_density_of_states_microvolt_per_K": {"300 K": [548, 350, 163, 8], "600 K": [363, 423, 230, 50], "900 K": [-432, -66, 267, 96]}, "seebeck_coefficient_by_axis_microvolt_per_K": {"a": {"300 K": [588, 390, 199, 57], "600 K": [668, 479, 284, 122], "900 K": [46, 514, 350, 176]}, "c": {"300 K": [null, null, null, null], "600 K": [null, null, null, null], "900 K": [-508, null, null, null]}}, "conductivity_over_relaxation_time_1e18_per_ohm_m_s": {"300 K": [0.031, 0.31, 3.0, 25], "600 K": [0.027, 0.27, 2.6, 22], "900 K": [0.087, 0.24, 2.3, 20]}, "conductivity_over_relaxation_time_by_axis_1e18_per_ohm_m_s": {"a": {"300 K": [0.047, 0.47, 4.6, 37], "600 K": [0.041, 0.4, 4.0, 33], "900 K": [0.11, 0.36, 3.4, 30]}, "c": {"300 K": [null, null, null, null], "600 K": [null, null, null, null], "900 K": [0.036, 0.0059, null, null]}}, "undoped_seebeck_coefficient_microvolt_per_K": {"600 K": -358, "900 K": -250}, "undoped_seebeck_coefficient_with_scattering_by_density_of_states_microvolt_per_K": {"600 K": -602, "900 K": -400}, "undoped_seebeck_coefficient_by_axis_microvolt_per_K": {"a": {"600 K": -287, "900 K": -200}, "c": {"600 K": -666, "900 K": -462}}, "undoped_conductivity_over_relaxation_time_1e18_per_ohm_m_s": {"600 K": 0.006, "900 K": 0.11}, "undoped_conductivity_over_relaxation_time_by_axis_1e18_per_ohm_m_s": {"a": {"600 K": 0.0073, "900 K": 0.13}, "c": {"600 K": 0.0034, "900 K": 0.063}}, "undoped_carriers_of_each_sign_per_cm3": {"600 K": 4.2e+16, "900 K": 8.5e+17}, "fermi_level_below_the_valence_band_top_eV": {"300 K": [-0.12, -0.06, 0.01, 0.15], "600 K": [-0.29, -0.17, -0.04, 0.13], "900 K": [-0.46, -0.31, -0.12, 0.09]}, "conductivity_mass_in_electron_masses": {"300 K": [0.9, 0.9, 0.93, 1.1], "600 K": [1.0, 1.0, 1.1, 1.3], "900 K": [1.2, 1.2, 1.2, 1.4]}, "seebeck_mass_in_electron_masses": {"300 K": [2.1, 2.1, 2.1, 1.9], "600 K": [2.1, 2.1, 2.1, 2.3], "900 K": [2.3, 2.3, 2.3, 2.6]}, "highest_power_factor_over_relaxation_time_1e10_W_per_m_K2_s": {"300 K": 13, "600 K": 33, "900 K": 62}, "doping_at_that_power_factor_per_cm3": {"300 K": 2e+20, "600 K": 1e+21, "900 K": 1e+21}, "seebeck_coefficient_at_that_power_factor_microvolt_per_K": {"300 K": 155, "600 K": 122, "900 K": 177}, "gap_of_these_bands_eV": 0.72}, "ground_state": {"method": "r²SCAN", "program": "dft", "energy_above_hull_meV_per_atom": 44, "magnetic_order": "none"}, "notes_on_the_results": {"notes": ["The undoped crystal's own electrons and holes change the coefficient by 10 μV/K or more up to 10¹⁸ per cm³ at 600 K and up to 10¹⁹ at 900 K, and the second set's often at heavier doping and lower temperature too. Those values, of which some even have their sign reversed, hang on the gap, and on giving electrons and holes the same relaxation time. r²SCAN usually makes a gap too narrow. HSE06 gives these bands a gap of 1.45 eV.", "The bands have a gap of 0.72 eV, against a gap of 0.72 eV without spin–orbit coupling.", "Within 0.3 eV of their top, the valence bands have maxima at M (one valley), at A (one valley, 0.03 eV lower), at M (one valley, 0.16 eV lower) and at A (one valley, 0.25 eV lower). Valleys with a barrier of under 15 meV between them count as one. Where two bands cross, the interpolation can make the crossing look like a valley.", "The sums count the calculated bands' states within 1.2 eV of the band edges, with BoltzTraP2's limit on the Fermi function's argument (fd._FD_XMAX) set to 60. For the second set, our script finds the mean squared velocity at each energy in bins of 0.005 meV, on up to eight randomly shifted k-meshes.", "BoltzTraP2 interpolated the bands from 322 k-points that symmetry leaves distinct, and misses further points near the edges by about 1 meV. The crystal's lattice planes lie up to 8.4 Å apart, so each k-point near a band edge was put on a line of 12 across the zone, at right angles to those planes. As a check, the sums were repeated with lines of half as many, and with a Fourier series that is smoother from one line to the next, each time with other random shifts. That changes the given tables of Seebeck coefficients and conductivities by 5% or less, with a coefficient's size taken as at least 86 μV/K and at most 500. Any that it changes by over 5%, or doesn't give, is null, as is an axis's coefficient wherever its conductivity is. So is any mass or power factor that rests on one, or itself changes by over 10%, or whose best doping isn't settled.", "The undoped values hang on the gap, and the coefficient above all on the assumption that electrons and holes have the same relaxation time. At 600 K they hold only for a perfect crystal, since a real one's defects can outnumber so few carriers. At 300 K so few carriers cross the gap that they aren't given.", "The values without an axis are for grains of all orientations side by side. It can conduct under 5% as well along c as it does at best, so the coefficient there is of little use, and a few carriers of the other sign can set it.", "The highest power factor is sought among the dopings of 10¹⁷ to 10²¹ per cm³ that give the coefficient the carriers' own sign, and leave the Fermi level within 0.5 eV of the gap. At 600 and 900 K it is still rising at one of those limits.", "The remaining notes are on the crystal's structure and ground state.", "Another structure of this formula, one from the Materials Project in space group Ima2, lies 43 meV per atom below the crystal."]}, "run_times": {"this_property": ["r²SCAN+SOC single point with band energies, 3 runs (9 atoms, 128 k-points): from 8 s (bands at 54 k-points) to 14 s (bands at 93 k-points) on 16 vCPUs, summing to 31 s.", "r²SCAN+SOC single point with band energies (9 atoms, 128 k-points, bands at 181 k-points): 3.0 min on 4 vCPUs (Intel Xeon).", "BoltzTraP2, band interpolation and Boltzmann transport, 3 runs (9 atoms, 8 bands): from 16 s (218 irreducible k-points) to 22 s (322 irreducible k-points) on 4 vCPUs (Intel Xeon), summing to 54 s.", "BoltzTraP2, band interpolation and search for valleys (9 atoms, 8 bands, 147 irreducible k-points): 2 s on 4 vCPUs (AMD EPYC).", "Together these used 24 vCPU-minutes."]}}